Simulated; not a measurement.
{"formula": "PbTi2O5", "space_group": "Pmmn", "property": "infrared spectrum", "method": {"name": "r²SCAN, from the harmonic vibrations at Γ and the Born charges", "program": "dft", "known_error": "In our tests of r²SCAN on 200 measured infrared and Raman lines of 41 crystals, half of the frequencies were within 1.6% and nine in ten within 7%, soft ones worst, but no intensity was compared with a measurement."}, "notes": ["By symmetry, the optical modes are 8Ag + 3B1g + 5B2g + 8B3g, seen in Raman spectra alone; 7B1u + 7B2u + 4B3u, seen in infrared spectra alone; and 3Au, seen in neither.", "Only a few kinds of bond are examined in naming a mode's motion, so it may also stretch others.", "The lines are at their harmonic, transverse frequencies. Stability away from Γ wasn't calculated. Intensities are areas, averaged over directions and for a mole of the formula as it's written. A relative one has the largest as 100, and is null where symmetry forbids the line. Brackets give the direction of the field that is absorbed. Only the main shares of the kinetic energy are given.", "The values leave out spin–orbit coupling.", "The remaining notes are on the crystal's structure and ground state.", "The gap in r²SCAN is typically 20 to 30% too narrow, by our tests."], "caution": "Some of these results are doubtful; see the notes after them.", "structure": {"origin_choice": 2, "cell": {"a": 3.744, "b": 11.586, "c": 5.071}, "sites": [["Pb", "2a", 0.25, 0.25, 0.1214], ["Ti", "4e", 0.25, 0.5954, 0.3965], ["O", "2b", 0.25, 0.75, 0.5317], ["O", "4e", 0.25, 0.0744, 0.4881], ["O", "4e", 0.25, 0.6158, 0.0637]], "relaxed_in": "r²SCAN", "starting_structure": "a calculated one, made by putting other elements into a structure from the Materials Project or the Crystallography Open Database and relaxing it with the learned potential PET-OMat"}, "values": {"infrared_active_lines": 18, "strongest_line_cm-1": 488, "its_intensity_km_per_mol": 2063, "total_intensity_km_per_mol": 9304, "highest_polar_longitudinal_frequency_cm-1": 950, "lines": [{"frequency_cm-1": 33, "symmetry": "B2g", "relative_intensity": null, "raman_active": true, "kinetic_energy": "Pb 100%"}, {"frequency_cm-1": 48, "symmetry": "B3u (∥ a)", "relative_intensity": 11, "raman_active": false, "kinetic_energy": "Pb 46%, O 29%, Ti 26%"}, {"frequency_cm-1": 52, "symmetry": "Ag", "relative_intensity": null, "raman_active": true, "kinetic_energy": "Pb 82%"}, {"frequency_cm-1": 70, "symmetry": "B3g", "relative_intensity": null, "raman_active": true, "kinetic_energy": "Pb 95%"}, {"frequency_cm-1": 97, "symmetry": "B2u (∥ b)", "relative_intensity": 5, "raman_active": false, "kinetic_energy": "Pb 42%, Ti 29%, O 28%"}, {"frequency_cm-1": 116, "symmetry": "B1u (∥ c)", "relative_intensity": 10, "raman_active": false, "kinetic_energy": "Pb 45%, O 30%, Ti 25%"}, {"frequency_cm-1": 117, "symmetry": "B2u (∥ b)", "relative_intensity": 1, "raman_active": false, "kinetic_energy": "O 49%, Ti 49%"}, {"frequency_cm-1": 123, "symmetry": "Au", "relative_intensity": null, "raman_active": false, "kinetic_energy": "Ti 66%, O 34%"}, {"frequency_cm-1": 149, "symmetry": "Ag", "relative_intensity": null, "raman_active": true, "kinetic_energy": "O 48%, Ti 34%, Pb 17%"}, {"frequency_cm-1": 156, "symmetry": "B3g", "relative_intensity": null, "raman_active": true, "kinetic_energy": "Ti 55%, O 42%"}, {"frequency_cm-1": 160, "symmetry": "B2g", "relative_intensity": null, "raman_active": true, "kinetic_energy": "O 62%, Ti 38%"}, {"frequency_cm-1": 192, "symmetry": "B1g", "relative_intensity": null, "raman_active": true, "kinetic_energy": "Ti 52%, O 48%"}, {"frequency_cm-1": 211, "symmetry": "B1u (∥ c)", "relative_intensity": 0, "raman_active": false, "kinetic_energy": "O 61%, Ti 38%"}, {"frequency_cm-1": 232, "symmetry": "B3g", "relative_intensity": null, "raman_active": true, "kinetic_energy": "O 69%, Ti 30%"}, {"frequency_cm-1": 233, "symmetry": "B3u (∥ a)", "relative_intensity": 3, "raman_active": false, "kinetic_energy": "O 91%"}, {"frequency_cm-1": 238, "symmetry": "B2u (∥ b)", "relative_intensity": 3, "raman_active": false, "kinetic_energy": "O 93%"}, {"frequency_cm-1": 257, "symmetry": "Au", "relative_intensity": null, "raman_active": false, "kinetic_energy": "O 87%"}, {"frequency_cm-1": 257, "symmetry": "Ag", "relative_intensity": null, "raman_active": true, "kinetic_energy": "O 86%"}, {"frequency_cm-1": 270, "symmetry": "B1u (∥ c)", "relative_intensity": 0, "raman_active": false, "kinetic_energy": "O 82%, Ti 18%"}, {"frequency_cm-1": 280, "symmetry": "B2g", "relative_intensity": null, "raman_active": true, "kinetic_energy": "O 62%, Ti 38%"}, {"frequency_cm-1": 292, "symmetry": "B1g", "relative_intensity": null, "raman_active": true, "kinetic_energy": "O 57%, Ti 43%"}, {"frequency_cm-1": 297, "symmetry": "B3u (∥ a)", "relative_intensity": 46, "raman_active": false, "kinetic_energy": "O 77%, Ti 23%"}, {"frequency_cm-1": 298, "symmetry": "Ag", "relative_intensity": null, "raman_active": true, "kinetic_energy": "O 93%"}, {"frequency_cm-1": 300, "symmetry": "B2g", "relative_intensity": null, "raman_active": true, "kinetic_energy": "O 80%, Ti 20%"}, {"frequency_cm-1": 304, "symmetry": "B3g", "relative_intensity": null, "raman_active": true, "kinetic_energy": "O 81%, Ti 18%"}, {"frequency_cm-1": 331, "symmetry": "B1u (∥ c)", "relative_intensity": 3, "raman_active": false, "kinetic_energy": "O 100%"}, {"frequency_cm-1": 352, "symmetry": "B3g", "relative_intensity": null, "raman_active": true, "kinetic_energy": "Ti 52%, O 48%"}, {"frequency_cm-1": 377, "symmetry": "B2u (∥ b)", "relative_intensity": 43, "raman_active": false, "kinetic_energy": "O 69%, Ti 31%"}, {"frequency_cm-1": 400, "symmetry": "Ag", "relative_intensity": null, "raman_active": true, "kinetic_energy": "O 65%, Ti 35%"}, {"frequency_cm-1": 430, "symmetry": "B2u (∥ b)", "relative_intensity": 89, "raman_active": false, "kinetic_energy": "O 73%, Ti 27%", "motion": "stretches Ti–O"}, {"frequency_cm-1": 439, "symmetry": "Ag", "relative_intensity": null, "raman_active": true, "kinetic_energy": "Ti 71%, O 29%", "motion": "stretches Ti–O"}, {"frequency_cm-1": 470, "symmetry": "B1u (∥ c)", "relative_intensity": 26, "raman_active": false, "kinetic_energy": "O 66%, Ti 34%"}, {"frequency_cm-1": 475, "symmetry": "Au", "relative_intensity": null, "raman_active": false, "kinetic_energy": "O 79%, Ti 21%", "motion": "stretches Ti–O"}, {"frequency_cm-1": 488, "symmetry": "B3u (∥ a)", "relative_intensity": 100, "raman_active": false, "kinetic_energy": "O 83%, Ti 17%", "motion": "stretches Ti–O"}, {"frequency_cm-1": 510, "symmetry": "B3g", "relative_intensity": null, "raman_active": true, "kinetic_energy": "O 100%", "motion": "stretches Ti–O"}, {"frequency_cm-1": 515, "symmetry": "Ag", "relative_intensity": null, "raman_active": true, "kinetic_energy": "O 98%", "motion": "stretches Ti–O"}, {"frequency_cm-1": 612, "symmetry": "B1g", "relative_intensity": null, "raman_active": true, "kinetic_energy": "O 96%", "motion": "stretches Ti–O"}, {"frequency_cm-1": 615, "symmetry": "B2g", "relative_intensity": null, "raman_active": true, "kinetic_energy": "O 96%", "motion": "stretches Ti–O"}, {"frequency_cm-1": 640, "symmetry": "B1u (∥ c)", "relative_intensity": 0, "raman_active": false, "kinetic_energy": "O 67%, Ti 33%", "motion": "stretches Ti–O"}, {"frequency_cm-1": 657, "symmetry": "B2u (∥ b)", "relative_intensity": 6, "raman_active": false, "kinetic_energy": "O 88%", "motion": "stretches Ti–O"}, {"frequency_cm-1": 682, "symmetry": "B3g", "relative_intensity": null, "raman_active": true, "kinetic_energy": "O 79%, Ti 20%", "motion": "stretches Ti–O"}, {"frequency_cm-1": 811, "symmetry": "B2u (∥ b)", "relative_intensity": 16, "raman_active": false, "kinetic_energy": "O 79%, Ti 21%", "motion": "stretches Ti–O"}, {"frequency_cm-1": 844, "symmetry": "B1u (∥ c)", "relative_intensity": 88, "raman_active": false, "kinetic_energy": "O 75%, Ti 25%", "motion": "stretches Ti–O"}, {"frequency_cm-1": 865, "symmetry": "Ag", "relative_intensity": null, "raman_active": true, "kinetic_energy": "O 73%, Ti 27%", "motion": "stretches Ti–O"}, {"frequency_cm-1": 870, "symmetry": "B3g", "relative_intensity": null, "raman_active": true, "kinetic_energy": "O 76%, Ti 24%", "motion": "stretches Ti–O"}]}, "ground_state": {"method": "r²SCAN", "program": "dft", "energy_above_hull_meV_per_atom": 39, "magnetic_order": "none"}, "notes_on_the_results": {"notes": ["The second strongest line, at 430 cm⁻¹, is 89% as strong as the strongest, so a small error could make them change places.", "The Born charges, as means over directions and each element's atoms, are 3.52 for Pb, 4.43 for Ti and −2.48 for O. A line's dipole needn't follow from the mean Born charges, since their principal values run from 2.88 to 4.15 for Pb and from −3.92 to −1.05 for O."]}, "run_times": {"this_property": ["r²SCAN DFPT Γ-point phonons, permittivity and Born charges with their ground state (16 atoms, 72 k-points, further k-points of its own for the field's response): 3.0 min on 4 vCPUs (Intel Xeon Platinum 8375C)."]}}